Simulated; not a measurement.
{"formula": "Ca3YMg4", "space_group": "P4/mmm", "property": "optical response and colour of a metal", "method": {"name": "r²SCAN", "program": "dft", "known_error": "In our tests on 21 metals, its reflectance near 633 nm missed the measured one by 4 percentage points in the median, but by 19 to 28 in copper, TiN and AuAl₂, and in an earlier test by 38 in VN."}, "notes": ["The spectrum is that of independent particles, without local fields or spin–orbit coupling. The free electrons' damping isn't calculated, but taken as 0.1 eV. The transitions between bands are smeared by 0.1 eV, and their lifetimes, which would smooth peaks and dips, are left out.", "A reflectance is a flat surface's at normal incidence, and the colour is that of its mirror reflection in daylight. They and ε are means over polarisations. The film is free-standing and has that mean ε, and the sunlight is AM1.5G. The sphere is far smaller than the wavelength, and a value for a range is a mean over photon energy. The dip is the lowest clear local minimum from 390 to 750 nm, and its place is only rough.", "These are the figures of the magnetic order that is given, and can change much with that order. The plasma energy and colour can be far off if the moments are false.", "The lowest plasmon is taken as the first energy at which ε₁ rises through zero with an ε₂ under 2, or under 5 if that zero is sharp. The strongest peak of energy loss can lie far higher. Over 8 eV ε₁ often grazes zero, so the plasmon can be many eV wide, and another zero could have counted. Its energy hasn't been tested against measurement."], "caution": "The crystal's structure or ground state is in some doubt; see the notes after the results.", "values": {"unscreened_plasma_energy_of_free_electrons_eV": 4.39, "least_unscreened_plasma_energy_over_polarisations_eV": 3.93, "polarisation_of_plasmon_and_onset": "across c", "lowest_plasmon_eV": 10.2, "interband_onset_eV": null, "reflectance_percent": {"450 nm": 52, "550 nm": 53, "633 nm": 58, "650 nm": 58}, "permittivity_at_633_nm": {"ε1": -5.9, "ε2": 10}, "dip_in_reflectance": {"wavelength_nm": 440, "reflectance_percent": 52}, "interband_ε2": {"0.5 eV": 58, "0.75 eV": 24, "1 eV": 15, "1.25 eV": 13, "1.5 eV": 11, "2 eV": 9.5, "3 eV": 7.7, "5 eV": 2.7}, "plasmonic_quality_−ε1/ε2_at_633_nm": 0.59, "colour_CIELAB": {"L*": 78, "a*": 3, "b*": 2, "C*": 3}, "sunlight_absorbed_by_an_opaque_piece_percent": 35, "daylight_through_a_10_nm_film_percent": 41, "width_of_hyperbolic_range_eV": 0.0, "absorption_of_a_small_sphere_in_water_um2_per_um3": {"400 to 700 nm": 29, "700 to 1350 nm": 8.1}, "mean_interband_ε2_from_800_to_2500_nm": 20}, "structure": {"cell": {"a": 3.917, "c": 15.825}, "sites": [["Ca", "1a", 0, 0, 0], ["Ca", "2g", 0, 0, 0.2561], ["Y", "1b", 0, 0, 0.5], ["Mg", "2h", 0.5, 0.5, 0.1267], ["Mg", "2h", 0.5, 0.5, 0.3846]], "relaxed_in": "r²SCAN", "starting_structure": "a calculated one from the Alexandria database"}, "ground_state": {"method": "r²SCAN", "program": "dft", "energy_above_hull_meV_per_atom": 16, "magnetic_order": "ferromagnetic", "kind_of_order_is_decided_in_this_method": false}, "notes_on_the_results": {"notes": ["The free electrons' plasma energy is 4.39 eV (4.6 across c and 3.9 along c). The plasmon is given for light polarised across c, where the crystal conducts best. With the transitions between bands, the lowest plasmon lies at 10.20 eV, where that polarisation's ε₁ rises through zero and ε₂, with the free electrons' part, is 0.15.", "Up to 8 eV, the mean ε₂ of the transitions between bands has a local peak of 3.7 at 5.6 eV. For light polarised across c, the ε₂ of the transitions between bands is already over 1 at 0.3 eV, the lowest energy that is looked at, so no onset is given. A clear window, in which it stays under 1 just above the plasmon, is looked for only where the plasmon lies under 5 eV.", "Between 0.5 and 5 eV, a small sphere of it in water absorbs with its most prominent peak at 4.19 eV, where its cross-section for each volume is 164 μm² per μm³ and ε is −2.6 + 2.4i for the polarisation that absorbs most. The sphere's plasmon needs ε₁ near −3.5 and a small ε₂.", "The remaining notes are on the crystal's structure and ground state.", "The magnetic order is undecided, since the lowest states are too close to rank with confidence. DFT often gives a metal weak moments that the real one lacks, so this one's may not be real."]}, "run_times": {"this_property": ["r²SCAN single point with independent-particle optics (8 atoms, 392 k-points, 130 bands, k·p interpolation between the k-points, spin-polarised): 2.7 min on 4 vCPUs (AMD EPYC)."]}}